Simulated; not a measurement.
{"formula": "Na3CaMgCr3Si8O24", "space_group": "P2", "property": "Bader charges", "method": {"name": "r²SCAN+U (U = 1 eV on Cr), with Bader's analysis of the density", "program": "our DFT code", "known_error": "In our tests on over 100 crystals, our DFT code's and VASP's mean charges of an element differed by 0.01 e in the median, and by about 0.3 e at most, in perchlorates, where our DFT code's match a calculation with all the electrons."}, "notes": ["Sites are numbered by element in the order of the structure's list, and are given only where an element's atoms differ by 0.05 e or more.", "A Bader charge is not an oxidation state: in a salt it's usually smaller, and in an alloy it also counts how the atoms share the space.", "Our own script averages the atoms' charges, and gives any maximum of the density on a bond between two like atoms of a non-metal or metalloid to those atoms.", "The remaining notes are on the crystal's structure and ground state.", "In our tests on oxides, the gap in r²SCAN with a U missed measured ones by 0.5 eV on average, and was about as often too wide as too narrow.", "r²SCAN+U can choose the wrong magnetic order, or give one to a crystal that really has none."], "caution": "The crystal's structure or ground state is in some doubt; see the notes after the results.", "structure": {"cell": {"a": 5.275, "b": 8.762, "c": 9.516, "beta": 104.82}, "sites": [["Na", "1a", 0, 0, 0], ["Na", "1b", 0, 0.0991, 0.5], ["Na", "1c", 0.5, 0.6044, 0], ["Ca", "1d", 0.5, 0.5026, 0.5], ["Mg", "1b", 0, 0.7149, 0.5], ["Cr", "1a", 0, 0.3962, 0], ["Cr", "1c", 0.5, 0.2081, 0], ["Cr", "1d", 0.5, 0.8952, 0.5], ["Si", "2e", 0.1905, 0.3927, 0.7105], ["Si", "2e", 0.1944, 0.7135, 0.2066], ["Si", "2e", 0.3075, 0.2072, 0.2899], ["Si", "2e", 0.3094, 0.8961, 0.7915], ["O", "2e", 0.0935, 0.7938, 0.85], ["O", "2e", 0.1028, 0.3166, 0.3519], ["O", "2e", 0.194, 0.5457, 0.1391], ["O", "2e", 0.2028, 0.5548, 0.6393], ["O", "2e", 0.226, 0.2224, 0.1131], ["O", "2e", 0.2351, 0.8882, 0.6157], ["O", "2e", 0.2724, 0.3803, 0.8874], ["O", "2e", 0.2851, 0.7204, 0.3836], ["O", "2e", 0.2995, 0.0439, 0.3602], ["O", "2e", 0.3044, 0.0619, 0.8617], ["O", "2e", 0.4036, 0.8151, 0.1431], ["O", "2e", 0.4033, 0.2887, 0.6484]], "relaxed_in": "r²SCAN+U (U = 1 eV on Cr)", "starting_structure": "a calculated one from the Materials Project"}, "values": {"mean_charges_e": {"Na": 0.89, "Ca": 1.63, "Mg": 1.77, "Cr": 1.95, "Si": 3.33, "O": -1.61}, "charges_of_unlike_sites_e": {"O1": -1.7, "O2": -1.7, "O3": -1.55, "O4": -1.65, "O5": -1.51, "O6": -1.58, "O7": -1.51, "O8": -1.59, "O9": -1.56, "O10": -1.54, "O11": -1.7, "O12": -1.69}, "mean_basin_volumes_Å3": {"Na": 7.8, "Ca": 11.4, "Mg": 4.5, "Cr": 7.7, "Si": 2.8, "O": 14.2}}, "ground_state": {"method": "r²SCAN+U", "program": "our DFT code", "energy_above_hull_meV_per_atom": 1, "magnetic_order": "ferromagnetic", "kind_of_order_is_decided_in_this_method": false}, "notes_on_the_results": {"notes": ["The remaining notes are on the crystal's structure and ground state.", "The magnetic order is undecided, since the lowest states are too close to rank with confidence.", "The gap depends on the order: in r²SCAN+U and on the same k-points, another state, with opposed spins and no net moment, has a gap that is 0.15 eV wider."]}, "run_times": {"this_property": ["Our DFT code, r²SCAN+U single point with Bader charges (40 atoms, 112 k-points, spin-polarised): 2.4 min on 16 vCPUs (Intel Xeon)."]}}